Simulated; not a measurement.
{"formula": "Cd4Al6O12S", "space_group": "I-43m", "property": "elastic stiffness", "method": {"name": "r²SCAN, from the stresses under strains of about 1% with the atoms relaxed, at 0 K", "program": "dft", "known_error": "In our tests of r²SCAN on semiconductors and insulators without moments, the bulk modulus was typically 6% from the measured one (167 crystals), and the shear modulus 4%, mostly too high (57)."}, "notes": ["The constants are the independent ones, in Voigt's notation.", "The first three moduli are a polycrystal's, as Hill's means of Reuss's and Voigt's bounds, and they give the sound speeds and the Debye temperature. The hydrostatic bulk modulus is a single crystal's, in the limit of zero pressure. The minimum conductivity is Cahill's estimate of what vibrations alone would carry in the same solid fully disordered, at high temperature, and isn't the crystal's.", "An elastically stable crystal can still have unstable vibrations.", "The remaining notes are on the crystal's structure and ground state.", "The gap in r²SCAN is typically 20 to 30% too narrow, by our tests."], "values": {"bulk_modulus_GPa": 108, "shear_modulus_GPa": 34.6, "young_modulus_GPa": 93.9, "poisson_ratio": 0.36, "elastically_stable": true, "elastic_constants_GPa": {"C11": 144, "C12": 90.4, "C44": 40.9}, "density_g_per_cm3": 4.01, "hydrostatic_bulk_modulus_GPa": 108, "bulk_modulus_bounds_GPa": [108, 108], "shear_modulus_bounds_GPa": [33.9, 35.3], "universal_anisotropy_index": 0.21, "bulk_over_shear_modulus": 3.13, "young_moduli_along_x_y_z_GPa": [74.8, 74.8, 74.8], "linear_compressibilities_along_x_y_z_per_TPa": [3.08, 3.08, 3.08], "longitudinal_sound_speed_km_per_s": 6.21, "transverse_sound_speed_km_per_s": 2.94, "mean_sound_speed_km_per_s": 3.31, "debye_temperature_K": 399, "minimum_lattice_thermal_conductivity_W_per_m_K": 1.1}, "structure": {"cell": {"a": 8.843}, "sites": [["Cd", "8c", 0.1659, 0.1659, 0.1659], ["Al", "12d", 0.25, 0.5, 0], ["O", "24g", 0.1404, 0.1404, 0.4126], ["S", "2a", 0, 0, 0]], "relaxed_in": "r²SCAN", "starting_structure": "a calculated one from the Materials Project"}, "ground_state": {"method": "r²SCAN", "program": "dft", "energy_above_hull_meV_per_atom": 0, "magnetic_order": "none"}, "run_times": {"this_property": ["r²SCAN relaxation in a fixed cell for the elastic constants, 3 runs (23 atoms, 4×4×4 k-mesh): from 10 s (2 steps) to 19 s (4 steps) on 16 vCPUs (AMD EPYC), summing to 47 s."]}}